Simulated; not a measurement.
{"formula": "RbMoO(PO4)Cl", "space_group": "P4/nmm", "property": "magnetic ground state among collinear orders", "method": {"name": "r²SCAN+U (U = 2.7 eV on Mo)", "program": "dft", "known_error": "On oxides and halides with a U in our tests, it told rightly whether a magnet has a net moment or is an antiferromagnet in 158 of 184, missed measured ordered moments by 0.3 μB on average, and gave an order to 10 of 11 that really have none. Its competing phases and elements may have used one too. Put on one zero, their energies agreed within 0.13 meV per atom in nine of ten, but about one magnetic run in fifty ended in another state."}, "notes": ["The moments are spins alone, and a site's is that within a sphere whose radius is about 0.4 of its atom's shortest bond. That holds only a third to three quarters of a 4d or 5d ion's spin.", "A label such as O1 counts that element's sites, in the structure's order.", "The gap in r²SCAN+U may be too narrow, but a U on Mo or W can also open a gap in a crystal that is really a metal.", "A U can give moments to a compound with one d electron that really has none, as it does the metal SrVO₃, and VO₂, whose ions really pair."], "caution": "Some of these results are doubtful; see the notes after them.", "structure": {"origin_choice": 2, "cell": {"a": 6.486, "c": 7.547}, "sites": [["Rb", "2a", 0.75, 0.25, 0], ["Mo", "2c", 0.25, 0.25, 0.4121], ["P", "2b", 0.75, 0.25, 0.5], ["O", "2c", 0.25, 0.25, 0.6321], ["O", "8i", 0.25, 0.5618, 0.3764], ["Cl", "2c", 0.25, 0.25, 0.0649]], "relaxed_in": "r²SCAN+U (U = 2.7 eV on Mo)", "starting_structure": "a calculated one from the Materials Project"}, "values": {"magnetic_order": "antiferromagnetic", "kind_of_order_is_decided_in_this_method": true, "net_moment_μB_per_formula_unit": 0.0, "site_moments_μB": {"Mo": [0.42, -0.42], "O1": [0.11, -0.11]}, "list_of_orders": [{"order": "the ground state's order (spins opposed in half of the Mo–Mo pairs at 4.77 Å, all at 6.49 Å and all at 7.55 Å)", "energy_meV_per_magnetic_atom": -1.6}, {"order": "spins opposed in half of the Mo–Mo pairs at 4.77 Å, all at 6.49 Å and none at 7.55 Å", "energy_meV_per_magnetic_atom": -1.6}, {"order": "spins opposed in half of the Mo–Mo pairs at 4.77 Å, half at 6.49 Å and all at 7.55 Å", "energy_meV_per_magnetic_atom": -0.4}, {"order": "spins opposed in half of the Mo–Mo pairs at 4.77 Å, half at 6.49 Å and none at 7.55 Å", "energy_meV_per_magnetic_atom": -0.4}, {"order": "parallel spins", "energy_meV_per_magnetic_atom": 0}, {"order": "spins opposed in all of the Mo–Mo pairs at 4.77 Å, none at 6.49 Å and all at 7.55 Å", "energy_meV_per_magnetic_atom": 1.6}]}, "measured": ["The measured magnetic order is antiferromagnetic, columnar, with k = (1/2, 1/2, 1/2), at 1.5 K, by neutron diffraction, on a powder (Ishikawa et al., arXiv:1702.02660, 2017).", "The measured ordered moment of its Mo atoms is 0.53 μB, at 1.5 K, by neutron diffraction, on a powder (Ishikawa et al., arXiv:1702.02660, 2017).", "A real order can be non-collinear, or repeat over a longer distance than any of the few arrangements that are calculated.", "An ordered moment that is measured by neutrons includes the orbital part, and in an antiferromagnet is lowered by zero-point fluctuations of the spins, while a calculated one is the spin within a sphere."], "ground_state": {"method": "r²SCAN+U", "program": "dft", "energy_above_hull_meV_per_atom": 0}, "notes_on_the_results": {"notes": ["By their coarse meshes of k-points, the list's energies can be several meV off.", "Spins are opposed in half of the Mo–Mo pairs at 4.77 Å and in all at 6.49 Å.", "This is the lowest state found from nine collinear starts. The list's distances and energies, per Mo, are from rougher runs with fewer k-points, on the structure relaxed from parallel spins. With the full k-points, and relaxed only where that promised a gain, this state lies 1.6 meV per Mo below parallel spins. Relaxing this order promised next to no gain, so its structure is the one to which the parallel start relaxed. The list leaves out further states, from 0.0 up.", "The electrons with a U may settle in several states, and this is the lowest that a search found in this cell."]}}